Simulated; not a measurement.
{"material": "amorphous SiO₂/largely crystalline HfO₂ with an oxide layer of 75% Sn and 25% Nd", "family": "dipole layers between amorphous silica and largely crystalline hafnia", "design": {"dopant": "Sn", "codopant": "Nd", "share": 25}, "added_cations_1e14_per_cm2": {"Nd": 1.81, "Sn": 5.44}, "method": "Learned potentials made this structure. NEP89 quenched the two films, and PET-MAD relaxed them, and then, with every mass set to 25 u, melted the middle of the stack at 5000 K, held it at 3200 K for 4.5 ps, cooled it to 1400 K in 9 ps and then to 100 K, and relaxed it. r²SCAN in our DFT code at 500 eV (PAW, Γ point, dipole correction) then relaxed it for up to 12 steps, towards 0.12 eV/Å. Atoms tagged 0 stayed where the potentials put them, and those tagged 2 moved as one body. The undoped stacks' and crystalline oxides' values were calculated beforehand in our DFT code, with the same PAW files. A threshold shift is the vacuum step of a blank, which is the same stack with a layer of HfO₂, less this stack's. The learned potential is poor for open 4f shells, so it melted La in place of Nd, and only the DFT relaxation tells the two apart. There Nd is trivalent, with its 4f electrons held in the core, so their levels are left out of the gap.", "check_against_measurements": "This method missed its check: for six elements, differences between mean shifts were 0.32 V off, where 0.25 was allowed and predicting no change gives 0.44. That supports a large change's direction, and not its size. The other quantities are unchecked. No measured shift was compared for Nd. No measured shift was compared for Sn.", "limits": "There is no silicon channel, gate metal or fixed charge, and the layer was put at the interface by hand. The potentials have no explicit long-range electrostatics. PET-MAD's energies favour large dipoles more than r²SCAN's do, so it probably exaggerates differences between layers. The slab's free faces can set its gap. The melt's height is fixed by an assumed volume for each oxide, which the added thickness mostly repeats.", "note": "This is one small glass. Its step scatters from glass to glass by 0.6 to 1.2 V, depending on the layer, so only the mean of many is a prediction. A state's shares are as our DFT code divides it among the atoms, and another division would give other shares.", "caution": "Some of these results are doubtful; see the notes after them.", "zero_of_the_shifts": "The blank only adds HfO₂ to HfO₂, which should shift nothing, yet its vacuum step lies 0.26 ± 0.05 V from that of the stack with no layer, for an unknown cause. So the zero of these shifts is unsure by about that much, and those from the blank were mostly more negative than the measured ones. This layer's mean shift is negative from the blank and positive from the stack with no layer, so the calculation doesn't show which way it moves a threshold.", "threshold_shift_of_all_cells_V": {"mean": -0.174, "standard_error": 0.07, "cells": 122, "mean_from_the_stack_with_no_layer": 0.072}, "r2SCAN": {"vacuum_step_hafnia_less_silica_eV": -1.564, "slab_gap_eV": 2.54, "highest_filled_state_shares": {"Si": 0.03, "O": 0.95, "Hf": 0.0, "Nd": 0.01, "Sn": 0.0}, "lowest_empty_state_shares": {"Si": 0.01, "O": 0.59, "Hf": 0.07, "Nd": 0.0, "Sn": 0.33}, "threshold_shift_V": 0.037, "largest_force_left_eV_per_angstrom": 1.44, "dopants": {"Nd": {"effective_coordination_number": 4.38, "oxygen_bond_angstrom": 2.327, "share_of_its_oxygens_on_Si": 0.67, "share_of_its_oxygens_on_Hf": 0.33}, "Sn": {"effective_coordination_number": 5.16, "oxygen_bond_angstrom": 2.04, "share_of_its_oxygens_on_Si": 0.35, "share_of_its_oxygens_on_Hf": 0.65}}, "Si_O_Si_bridges": 41, "oxygens_on_one_Si": 14, "O_O_bonds": 0}, "structure_from_the_learned_potentials": {"cell_angstrom": [10.5, 10.5, 29.0], "elements": "Si Si O O Si O Si O Si Si O O O O O O Si O O Si O O Si O O O O O Si O O O O Si O O Si Si O O Si O Si Si O O Si Si O O O O O O Si O O O O O O O Si O O Si O Si Si O O Si O O O Hf Hf O Hf Hf O Hf Hf O O O O O O Hf O O O O O O O O O Hf Hf O O O Hf Hf O O O Hf O O O O Hf O Hf O O Hf Hf O Hf Hf Hf Hf O O O O O Hf O Hf O O O O O Hf O O O Hf Nd O O O Sn Sn O O O O O Nd Sn Sn O O Sn O O Sn O O O", "tags": "10101111000111100010000110110000000110011110001110101001110001100001000111221222111212212211122122212112111212222121112212112121112222112121112211111111111111111111111", "positions_angstrom": [[7.007, 3.357, 13.255], [3.743, 7.962, 6.069], [1.408, 6.891, 14.842], [6.683, 7.696, 7.964], [1.341, 6.787, 13.198], [1.228, 7.765, 9.424], [8.264, 1.916, 15.35], [2.694, 5.601, 9.09], [7.82, 4.75, 7.122], [2.595, 2.684, 7.398], [5.491, 1.182, 6.235], [0.286, 1.914, 10.726], [3.789, 3.136, 12.418], [9.342, 3.16, 15.512], [5.815, 10.037, 10.541], [7.615, 5.301, 8.64], [2.109, 6.927, 8.378], [10.08, 1.79, 8.234], [6.382, 6.791, 10.362], [6.416, 6.373, 8.848], [4.412, 10.348, 8.197], [3.906, 3.559, 7.717], [4.159, 0.345, 6.661], [0.279, 2.773, 13.236], [9.203, 8.451, 13.536], [9.396, 4.462, 6.958], [3.502, 9.175, 19.708], [4.101, 1.41, 10.376], [6.806, 7.455, 6.352], [1.114, 6.364, 7.246], [6.284, 1.548, 8.732], [2.072, 2.208, 8.834], [2.573, 7.153, 5.216], [4.028, 4.717, 8.838], [5.128, 5.672, 8.185], [6.276, 3.18, 11.835], [10.463, 8.774, 9.327], [6.64, 1.864, 7.166], [7.368, 5.939, 6.096], [2.791, 6.312, 12.789], [0.648, 1.555, 12.266], [7.765, 2.026, 13.812], [10.174, 9.077, 12.371], [9.496, 8.738, 6.424], [3.752, 9.564, 5.769], [1.523, 3.654, 6.725], [3.726, 1.581, 11.964], [0.722, 1.381, 9.281], [4.561, 4.248, 10.25], [0.493, 5.216, 5.029], [7.179, 9.786, 12.787], [6.892, 3.44, 6.889], [0.689, 1.862, 20.289], [9.544, 8.254, 7.985], [1.056, 6.641, 5.654], [1.063, 8.279, 12.554], [9.672, 8.759, 10.784], [0.691, 10.244, 9.205], [3.296, 7.754, 7.633], [2.926, 1.389, 6.508], [8.011, 1.134, 6.769], [8.983, 0.45, 15.453], [4.922, 4.152, 11.812], [10.473, 7.84, 5.472], [5.292, 7.533, 5.736], [9.605, 1.288, 6.74], [10.063, 10.273, 6.359], [5.174, 0.576, 9.475], [0.107, 3.94, 6.021], [7.954, 8.522, 5.882], [10.096, 2.412, 5.632], [5.67, 9.834, 12.188], [4.23, 2.369, 16.066], [0.812, 9.073, 16.241], [2.043, 3.853, 22.154], [8.762, 0.352, 23.536], [9.531, 4.363, 17.336], [4.761, 7.357, 21.961], [3.516, 0.354, 23.546], [6.177, 2.103, 22.436], [6.011, 9.171, 20.243], [0.074, 7.189, 16.347], [2.41, 9.152, 17.91], [10.013, 3.856, 21.95], [0.43, 2.862, 17.583], [10.012, 0.354, 21.954], [4.812, 2.107, 23.912], [3.463, 2.136, 20.186], [4.762, 0.357, 21.958], [0.929, 5.604, 22.436], [3.411, 7.248, 18.115], [6.201, 7.594, 18.174], [0.648, 9.058, 20.373], [10.01, 7.355, 21.951], [2.042, 7.356, 22.156], [7.164, 2.139, 16.536], [10.06, 2.106, 23.91], [7.62, 9.105, 23.96], [7.619, 5.6, 23.965], [7.248, 9.343, 18.459], [6.176, 9.104, 22.438], [5.203, 5.787, 16.192], [5.587, 3.486, 18.284], [2.369, 2.104, 23.971], [10.031, 7.352, 19.758], [10.071, 0.201, 19.826], [0.724, 5.764, 20.199], [2.37, 9.104, 23.97], [0.819, 0.203, 18.227], [3.514, 7.354, 23.548], [7.291, 0.354, 22.144], [4.762, 3.861, 21.96], [2.042, 0.354, 22.158], [0.121, 5.794, 12.76], [0.929, 2.103, 22.439], [6.059, 2.042, 20.326], [4.463, 3.978, 19.914], [5.893, 5.621, 20.304], [10.061, 9.1, 23.91], [8.765, 7.35, 23.537], [2.087, 5.82, 18.677], [7.618, 2.101, 23.959], [1.871, 2.147, 18.69], [4.789, 7.33, 19.754], [0.928, 9.103, 22.439], [7.128, 6.624, 16.612], [7.292, 3.854, 22.146], [8.208, 8.563, 16.658], [3.456, 5.754, 20.194], [6.799, 7.441, 14.738], [7.288, 7.352, 22.152], [3.514, 3.854, 23.547], [10.06, 5.601, 23.907], [8.765, 3.851, 23.535], [8.719, 8.899, 19.689], [0.913, 7.659, 18.286], [4.811, 5.604, 23.922], [9.091, 6.455, 18.056], [2.368, 5.604, 23.967], [4.528, 0.428, 19.854], [5.3, 5.509, 12.581], [2.865, 3.958, 18.506], [4.813, 9.106, 23.916], [6.174, 5.601, 22.443], [7.218, 6.919, 12.325], [8.678, 3.578, 18.935], [5.085, 8.397, 12.61], [3.584, 9.367, 16.274], [9.858, 4.425, 13.937], [4.689, 0.517, 16.42], [3.261, 0.677, 18.092], [5.824, 0.38, 18.193], [4.733, 0.568, 12.741], [0.842, 5.416, 17.098], [2.211, 1.124, 12.301], [4.223, 7.054, 14.312], [0.636, 0.567, 15.879], [5.624, 3.816, 16.282], [5.958, 3.755, 14.371], [10.347, 0.172, 12.634], [7.219, 2.33, 18.685], [8.112, 4.549, 13.019], [8.353, 0.679, 18.817], [7.724, 9.326, 14.714], [6.173, 10.277, 15.42], [7.477, 4.691, 16.778], [9.355, 5.818, 15.416]]}, "structure_after_r2SCAN": {"cell_angstrom": [10.5, 10.5, 29.0], "elements": "Si Si O O Si O Si O Si Si O O O O O O Si O O Si O O Si O O O O O Si O O O O Si O O Si Si O O Si O Si Si O O Si Si O O O O O O Si O O O O O O O Si O O Si O Si Si O O Si O O O Hf Hf O Hf Hf O Hf Hf O O O O O O Hf O O O O O O O O O Hf Hf O O O Hf Hf O O O Hf O O O O Hf O Hf O O Hf Hf O Hf Hf Hf Hf O O O O O Hf O Hf O O O O O Hf O O O Hf Nd O O O Sn Sn O O O O O Nd Sn Sn O O Sn O O Sn O O O", "tags": "10101111000111100010000110110000000110011110001110101001110001100001000111221222111212212211122122212112111212222121112212112121112222112121112211111111111111111111111", "positions_angstrom": [[7.361, 2.882, 12.712], [3.743, 7.962, 6.069], [1.542, 6.482, 14.55], [6.683, 7.696, 7.964], [1.553, 6.374, 12.892], [1.258, 7.763, 9.424], [8.337, 1.48, 14.78], [2.706, 5.608, 9.105], [7.82, 4.75, 7.122], [2.595, 2.684, 7.398], [5.491, 1.182, 6.235], [0.445, 1.67, 10.784], [4.039, 2.908, 12.477], [9.362, 2.69, 15.147], [5.918, 9.898, 10.44], [7.615, 5.301, 8.64], [2.109, 6.927, 8.378], [10.08, 1.79, 8.234], [6.391, 6.79, 10.368], [6.416, 6.373, 8.848], [4.412, 10.348, 8.197], [3.906, 3.559, 7.717], [4.159, 0.345, 6.661], [0.664, 2.361, 13.293], [9.445, 7.954, 13.295], [9.396, 4.462, 6.958], [3.798, 8.495, 19.151], [4.197, 1.279, 10.412], [6.806, 7.455, 6.352], [1.114, 6.364, 7.246], [6.284, 1.548, 8.732], [2.072, 2.208, 8.834], [2.573, 7.153, 5.216], [4.028, 4.717, 8.838], [5.128, 5.672, 8.185], [6.38, 2.902, 11.456], [10.501, 8.751, 9.25], [6.64, 1.864, 7.166], [7.368, 5.939, 6.096], [2.98, 5.82, 12.529], [0.925, 1.168, 12.245], [8.096, 1.491, 13.167], [10.415, 8.732, 12.219], [9.496, 8.738, 6.424], [3.752, 9.564, 5.769], [1.523, 3.654, 6.725], [3.956, 1.351, 12.015], [0.751, 1.331, 9.238], [4.516, 4.152, 10.236], [0.493, 5.216, 5.029], [7.296, 9.364, 12.662], [6.892, 3.44, 6.889], [0.969, 1.176, 19.798], [9.544, 8.254, 7.985], [1.056, 6.641, 5.654], [1.277, 7.865, 12.281], [9.743, 8.645, 10.708], [0.726, 10.204, 9.093], [3.296, 7.754, 7.633], [2.926, 1.389, 6.508], [8.011, 1.134, 6.769], [9.057, -0.0, 15.021], [5.063, 3.907, 11.699], [10.473, 7.84, 5.472], [5.292, 7.533, 5.736], [9.605, 1.288, 6.74], [10.063, 10.273, 6.359], [5.241, 0.501, 9.443], [0.107, 3.94, 6.021], [7.954, 8.522, 5.882], [10.096, 2.412, 5.632], [5.788, 9.549, 12.045], [4.45, 1.721, 15.467], [0.803, 8.758, 15.717], [2.352, 3.146, 21.679], [9.072, -0.355, 23.061], [9.616, 3.788, 16.951], [5.07, 6.651, 21.485], [3.825, -0.353, 23.07], [6.486, 1.397, 21.96], [6.293, 8.479, 19.721], [0.124, 6.741, 15.922], [2.708, 8.464, 17.397], [10.323, 3.149, 21.475], [0.687, 1.814, 16.862], [10.322, -0.352, 21.478], [5.121, 1.4, 23.437], [3.763, 1.43, 19.701], [5.071, -0.349, 21.483], [1.239, 4.897, 21.96], [3.634, 6.564, 17.578], [6.453, 6.94, 17.651], [0.904, 8.352, 19.915], [10.32, 6.648, 21.476], [2.351, 6.649, 21.68], [7.176, 1.481, 15.935], [10.369, 1.4, 23.435], [7.929, 8.398, 23.484], [7.929, 4.893, 23.49], [7.461, 8.666, 17.865], [6.486, 8.397, 21.962], [5.412, 5.145, 15.724], [5.737, 2.744, 17.815], [2.678, 1.397, 23.496], [10.27, 6.684, 19.328], [10.314, -0.535, 19.456], [0.993, 5.124, 19.672], [2.68, 8.398, 23.495], [1.159, -0.56, 17.954], [3.824, 6.647, 23.072], [7.601, -0.353, 21.669], [5.071, 3.155, 21.485], [2.351, -0.353, 21.682], [0.306, 5.404, 12.475], [1.238, 1.397, 21.964], [6.437, 1.3, 19.86], [4.701, 3.334, 19.454], [6.156, 4.917, 19.782], [10.37, 8.393, 23.435], [9.075, 6.644, 23.062], [2.275, 5.138, 18.104], [7.928, 1.395, 23.484], [2.218, 1.412, 18.281], [5.058, 6.635, 19.248], [1.237, 8.396, 21.964], [7.33, 5.918, 16.09], [7.601, 3.147, 21.67], [8.664, 7.799, 16.182], [3.707, 5.088, 19.627], [6.988, 6.871, 14.29], [7.598, 6.645, 21.677], [3.824, 3.147, 23.071], [10.37, 4.894, 23.432], [9.074, 3.144, 23.06], [8.98, 8.299, 19.145], [1.118, 7.049, 17.73], [5.121, 4.898, 23.447], [9.291, 5.763, 17.703], [2.678, 4.898, 23.491], [4.834, -0.274, 19.424], [5.632, 5.172, 12.514], [3.005, 3.258, 18.027], [5.123, 8.4, 23.441], [6.484, 4.895, 21.968], [7.602, 6.334, 12.041], [8.98, 2.654, 18.431], [5.003, 8.251, 12.54], [3.856, 8.708, 15.767], [10.113, 3.978, 13.613], [4.922, -0.094, 15.946], [3.576, -0.002, 17.583], [6.136, -0.198, 17.811], [5.068, 0.384, 12.73], [0.94, 4.701, 16.617], [2.485, 0.774, 12.325], [4.461, 6.624, 13.982], [0.021, -0.005, 16.349], [5.758, 3.187, 15.812], [6.656, 3.283, 14.072], [10.647, -0.22, 12.621], [7.404, 1.564, 18.097], [8.512, 4.013, 12.419], [8.898, -0.035, 17.846], [7.923, 8.732, 14.382], [6.601, 9.208, 15.841], [7.603, 4.038, 16.564], [9.375, 5.315, 15.037]]}, "notes_on_the_results": {"known_limit": "Where our DFT code holds a lanthanide's 4f shell in the core, it uses pslibrary's PAW files with an added f projector. That projector was set by agreement with VASP, so a repeat in VASP isn't wholly independent. "}, "run_times": ["melt and quench of 2 cells with the learned potential PET-MAD, 64 runs (167 atoms): 2,183 to 5,127 s each on 4 vCPUs (AMD EPYC, Intel Xeon).", "r²SCAN relaxation in our DFT code, 128 runs (167 atoms): 126 to 1,354 s each on 16 vCPUs (AMD EPYC, Intel Xeon).", "HSE06 single point in our DFT code, 3 runs (167 atoms): 932 to 1,155 s each on 16 vCPUs (Intel Xeon)."]}